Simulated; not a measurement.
{"material": "amorphous Hf₅₆La₃₇Si₇ oxide", "family": "amorphous high-κ oxides", "design": {"base": "Hf", "second": "La", "second_percent": 37, "third": "Si", "third_percent": 7, "fourth": null, "fourth_percent": 0, "nitrogen": 0}, "nominal_atomic_percent": {"Hf": 19.89, "La": 13.14, "O": 64.48, "Si": 2.49}, "method": "One cell of this glass, which learned potentials quenched from the melt and DFT then relaxed. One cell's values scatter about the glass's. Springs kept the hot anions from pairing. So fast a quench leaves more disorder than a real glass has, and the composition may really crystallise or unmix. VASP then calculated the cells in r²SCAN+rVV10 at one k-point, without spin. A cell counts as relaxed if no force is over 0.15 eV/Å. A learned potential proposes how the ions follow a strain or a field, and directions in which it slides are pinned. That can leave one cell's modulus a fifth too high. The moduli are Voigt's averages, an upper bound. Neighbours are counted within 1.32 times the cation's usual distance to its three nearest anions, and their means are over the cations. The mean bond length averages each kind of bond's median. The formation energy is from the elements' crystals and molecules, whose runs had their own cutoff and k-meshes, with no correction. The electrons' responses are plain r²SCAN's. The spectrum is of independent electrons on a finer mesh, with the empty bands raised by HSE06's shift. Tauc's line is fitted where α is 30,000 to 200,000 per cm, and no gap is given where it ends well below the cells' lowest transitions. The index is at 633 nm, from ε∞ in a finite field, with that spectrum's dispersion.", "check_against_measurements": {"summary": "Against measurements on dense films and bulk glasses of oxides and oxynitrides, this method's mean error, and its root-mean-square error in a change, were: density 1% low and 5% (45 cases); Young's modulus 18% low and 21% (29 cases); index 1% high and 3% (34 cases); dielectric constant κ 3% low and 37% (76 cases); Tauc gap 13% low and 23% (31 cases, and 1 with no value). Over amorphous materials of all sorts, they were 1% high and 2% for 50 bond lengths, and 1% high and 13% for 53 coordination numbers. No formation energy or thermal conductivity was compared.", "properties": {"density": {"bar": "met", "least_change_taken_as_resolved": "12%"}, "Young's modulus": {"bar": "missed, with an error in a change of 21% (23% among films), against a bar of 11% and 64% for predicting no change", "least_change_taken_as_resolved": "26%"}, "refractive index": {"bar": "missed, with an error in a change of 4.1% among films, against a bar of 3.5% and 19% for predicting no change", "least_change_taken_as_resolved": "7%"}, "dielectric constant κ": {"bar": "missed, with an error in a change of 37% (45% among films), against a bar of 15% and 90% for predicting no change", "least_change_taken_as_resolved": "57%"}, "Tauc gap": {"bar": "missed, with an error in a change of 23%, against a bar of 9% and 39% for predicting no change", "least_change_taken_as_resolved": "26%"}, "mean bond length": {"bar": "missed, with an error in a change of 2.7% among films, against a bar of 2% and 22% for predicting no change", "least_change_taken_as_resolved": "4%"}, "mean coordination number": {"bar": "missed, with an error in a change of 13% (15% among films), against a bar of 10% and 69% for predicting no change", "least_change_taken_as_resolved": "17%"}}}, "known_limit": "In the comparison with measurements, five of nine films with much La or Zr had a calculated κ of 1.6 to 1.8 times the measured one, though two of LaLuO₃ had a third too little. So a rise in κ that comes from adding either may not be real.", "atoms_in_the_cell": {"Hf": 20, "La": 14, "O": 65, "Si": 2}, "density_g_per_cm3": 8.012, "youngs_modulus_gpa": 126.307, "mean_coordination": 6.75, "mean_bond_length_angstrom": 2.288, "formation_energy_ev_per_atom": -3.736, "static_dielectric_constant": 22.017, "refractive_index": 2.075, "tauc_gap_ev": 5.412, "bulk_modulus_gpa": 123.167, "shear_modulus_gpa": 47.516, "electronic_dielectric_constant": 4.185, "hse06_gap_between_levels_at_gamma_ev": 5.385, "failures": [], "structure_from_the_learned_potential": {"cubic_cell_side_angstrom": 11.144, "positions_angstrom": {"Hf": [[10.003, 4.686, 4.928], [10.413, 0.224, 8.124], [2.929, 1.426, 2.752], [6.872, 0.872, 3.021], [9.235, 2.313, 10.412], [5.817, 3.033, 0.585], [10.769, 7.61, 3.788], [1.061, 5.063, 2.356], [2.001, 2.835, 5.757], [6.418, 0.226, 9.462], [10.531, 2.12, 2.862], [4.395, 10.537, 0.667], [10.904, 6.114, 10.657], [4.781, 0.849, 5.668], [5.513, 2.876, 7.835], [2.619, 3.216, 0.269], [2.702, 8.524, 2.444], [4.554, 9.146, 7.911], [5.892, 6.593, 6.856], [0.323, 3.727, 8.272]], "La": [[2.758, 6.34, 5.201], [8.202, 8.342, 9.621], [5.358, 6.704, 0.252], [5.737, 8.404, 3.84], [0.032, 10.472, 0.803], [0.522, 10.55, 4.981], [8.288, 5.203, 8.739], [3.199, 5.362, 8.872], [8.372, 5.399, 1.979], [5.404, 3.978, 3.831], [2.466, 0.657, 8.744], [8.096, 9.456, 6.201], [8.253, 2.127, 6.073], [0.406, 8.033, 7.781]], "O": [[0.834, 10.416, 7.284], [6.576, 11.105, 4.946], [7.825, 6.968, 7.01], [5.485, 2.093, 9.76], [6.551, 9.596, 8.424], [7.435, 3.31, 7.897], [0.359, 0.191, 9.847], [8.212, 3.943, 4.666], [0.772, 0.64, 2.856], [4.079, 2.979, 1.83], [4.908, 1.371, 3.649], [3.9, 7.246, 7.382], [9.705, 9.124, 4.526], [6.528, 9.56, 0.019], [7.687, 3.433, 10.889], [6.907, 2.756, 2.343], [9.191, 6.393, 4.07], [10.889, 6.507, 1.729], [3.514, 8.461, 4.225], [6.033, 4.986, 1.562], [0.658, 8.048, 10.462], [5.073, 4.796, 7.458], [2.93, 1.118, 0.434], [6.214, 6.74, 9.18], [4.471, 10.51, 9.734], [8.844, 1.257, 3.543], [1.846, 4.498, 6.894], [0.841, 8.031, 5.43], [5.759, 8.572, 6.221], [10.273, 4.118, 2.68], [4.597, 8.603, 1.594], [1.44, 4.954, 0.359], [10.075, 4.536, 6.936], [10.299, 4.134, 10.02], [0.767, 9.024, 2.745], [7.154, 10.069, 2.553], [10.125, 1.627, 0.905], [9.902, 2.213, 8.476], [7.188, 7.652, 1.781], [5.876, 2.612, 5.738], [0.586, 5.728, 4.294], [3.225, 7.15, 10.543], [8.38, 0.544, 9.764], [0.946, 5.719, 8.933], [3.832, 10.539, 6.812], [9.557, 9.5, 8.134], [5.391, 6.208, 4.888], [2.541, 6.505, 2.63], [4.28, 4.272, 10.744], [0.922, 1.935, 7.293], [9.608, 0.238, 6.235], [9.049, 9.315, 0.704], [6.142, 0.858, 7.548], [3.677, 2.143, 7.042], [9.928, 6.927, 8.948], [3.059, 4.006, 4.439], [2.441, 9.489, 0.386], [2.53, 9.015, 8.865], [5.824, 0.832, 0.971], [1.995, 3.049, 9.495], [0.082, 2.856, 4.777], [1.516, 3.0, 2.094], [2.668, 1.097, 4.806], [3.386, 10.643, 2.473], [8.838, 6.199, 11.028]], "Si": [[2.244, 8.398, 10.338], [7.548, 9.171, 1.276]]}}, "structure_relaxed_by_dft": {"cubic_cell_side_angstrom": 11.107, "positions_angstrom": {"Hf": [[9.93, 4.63, 4.872], [10.594, 0.247, 8.004], [2.941, 1.425, 2.778], [6.859, 0.895, 3.015], [9.135, 2.341, 10.346], [5.77, 3.039, 0.575], [10.631, 7.568, 3.722], [0.984, 5.027, 2.296], [1.994, 2.793, 5.744], [6.402, 0.225, 9.458], [10.516, 2.092, 2.816], [4.386, 10.513, 0.705], [10.802, 6.11, 10.582], [4.8, 0.857, 5.729], [5.552, 2.875, 7.877], [2.597, 3.203, 0.264], [2.657, 8.445, 2.381], [4.636, 8.972, 8.007], [5.816, 6.581, 6.751], [0.342, 3.703, 8.257]], "La": [[2.683, 6.29, 5.123], [8.285, 8.452, 9.6], [5.375, 6.783, 0.22], [5.654, 8.421, 3.839], [0.057, 10.469, 0.756], [0.563, 10.455, 4.884], [8.254, 5.21, 8.598], [3.197, 5.405, 8.85], [8.286, 5.33, 1.891], [5.387, 3.957, 3.811], [2.614, 0.637, 8.718], [8.087, 9.48, 6.187], [8.245, 2.093, 6.114], [0.484, 8.013, 7.73]], "O": [[1.01, 10.353, 7.162], [6.627, 0.046, 4.976], [7.743, 6.921, 7.03], [5.381, 2.047, 9.757], [6.666, 9.657, 8.357], [7.518, 3.143, 8.094], [0.506, 0.08, 9.759], [8.146, 3.857, 4.653], [0.815, 0.625, 2.809], [4.061, 2.968, 1.819], [4.906, 1.393, 3.686], [3.755, 7.14, 7.155], [9.598, 9.087, 4.454], [6.539, 9.456, 0.051], [7.624, 3.503, 10.898], [6.884, 2.781, 2.326], [9.085, 6.318, 4.033], [10.739, 6.452, 1.649], [3.41, 8.426, 4.186], [5.953, 5.011, 1.543], [0.61, 8.042, 10.441], [5.36, 4.857, 7.728], [2.949, 1.101, 0.437], [5.673, 7.276, 8.977], [4.511, 10.394, 9.747], [8.844, 1.223, 3.467], [1.842, 4.47, 6.875], [0.727, 7.964, 5.377], [5.752, 8.561, 6.199], [10.194, 4.079, 2.666], [4.576, 8.555, 1.596], [1.356, 4.896, 0.313], [10.006, 4.443, 6.895], [10.189, 4.175, 9.932], [0.723, 8.948, 2.689], [7.082, 10.046, 2.568], [10.132, 1.686, 0.834], [9.961, 2.144, 8.498], [7.176, 7.61, 1.875], [5.868, 2.679, 5.794], [0.514, 5.692, 4.228], [3.121, 7.06, 10.699], [8.306, 0.542, 9.898], [0.938, 5.707, 8.903], [3.977, 10.525, 6.936], [9.655, 9.514, 8.083], [5.329, 6.184, 4.819], [2.462, 6.449, 2.582], [4.248, 4.264, 10.68], [0.937, 1.876, 7.272], [9.665, 0.247, 6.174], [9.051, 9.28, 0.777], [6.185, 0.904, 7.54], [3.694, 2.186, 7.06], [9.898, 6.923, 8.861], [3.05, 3.926, 4.416], [2.424, 9.475, 0.401], [2.6, 8.85, 8.869], [5.828, 0.833, 0.978], [1.973, 3.036, 9.459], [0.088, 2.822, 4.743], [1.507, 2.989, 2.092], [2.664, 1.049, 4.832], [3.405, 10.596, 2.507], [8.646, 6.26, 10.876]], "Si": [[2.212, 8.338, 10.358], [7.542, 9.115, 1.333]]}}, "run_times": ["melt and quench on the learned potential PET-MAD-S 1.6 (with VASP's single points, to correct its pressure), 6 runs (96 to 101 atoms): 4,834 to 18,541 s each on 4 vCPUs (AMD EPYC, Intel Xeon).", "r²SCAN+rVV10 relaxation in VASP, 6 runs (96 to 101 atoms): 609 to 2,351 s each on 16 vCPUs (AMD EPYC, Intel Xeon).", "r²SCAN response to a field in VASP, 4 runs (96 to 101 atoms): 1,918 to 3,407 s each on 16 vCPUs (AMD EPYC, Intel Xeon).", "r²SCAN+rVV10 force constants in VASP, 4 runs (96 to 101 atoms): 778 to 1,382 s each on 16 vCPUs (AMD EPYC, Intel Xeon).", "r²SCAN+rVV10 elastic constants in VASP, 5 runs (96 to 101 atoms): 1,812 to 3,546 s each on 16 vCPUs (AMD EPYC, Intel Xeon).", "HSE06 levels in VASP, 4 runs (96 to 101 atoms): 384 to 562 s each on 16 vCPUs (AMD EPYC, Intel Xeon).", "r²SCAN optical spectrum in VASP, 4 runs (96 to 101 atoms): 865 to 1,741 s each on 16 vCPUs (AMD EPYC).", "r²SCAN+rVV10 elastic constants in VASP, with no result: 2,465 s on 16 vCPUs (AMD EPYC)."]}